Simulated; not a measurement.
{"formula": "HgInF", "space_group": "P4/nmm", "property": "optical response and colour of a metal", "method": {"name": "r²SCAN", "program": "dft", "known_error": "In our tests on 21 metals, its reflectance near 633 nm missed the measured one by 4 percentage points in the median, but by 19 to 28 in copper, TiN and AuAl₂, and in an earlier test by 38 in VN."}, "notes": ["The spectrum is that of independent particles, without local fields or spin–orbit coupling. The free electrons' damping isn't calculated, but taken as 0.1 eV. The transitions between bands are smeared by 0.1 eV, and their lifetimes, which would smooth peaks and dips, are left out.", "A reflectance is a flat surface's at normal incidence, and the colour is that of its mirror reflection in daylight. They and ε are means over polarisations. The film is free-standing and has that mean ε, and the sunlight is AM1.5G. The sphere is far smaller than the wavelength, and a value for a range is a mean over photon energy.", "The lowest plasmon is taken as the first energy at which ε₁ rises through zero with an ε₂ under 2, or under 5 if that zero is sharp. The strongest peak of energy loss can lie far higher."], "values": {"unscreened_plasma_energy_of_free_electrons_eV": 3.16, "least_unscreened_plasma_energy_over_polarisations_eV": 1.61, "polarisation_of_plasmon_and_onset": "across c", "lowest_plasmon_eV": 0.96, "interband_onset_eV": 1.57, "width_of_clear_window_above_plasmon_eV": 0.62, "reflectance_percent": {"450 nm": 54, "550 nm": 44, "633 nm": 44, "650 nm": 44}, "permittivity_at_633_nm": {"ε1": 14, "ε2": 16}, "interband_ε2": {"0.5 eV": 0.0, "0.75 eV": 0.0, "1 eV": 0.01, "1.25 eV": 0.58, "1.5 eV": 2.0, "2 eV": 16, "3 eV": 15, "5 eV": 3.0}, "colour_CIELAB": {"L*": 73, "a*": 1, "b*": -9, "C*": 9}, "sunlight_absorbed_by_an_opaque_piece_percent": 58, "daylight_through_a_10_nm_film_percent": 26, "width_of_hyperbolic_range_eV": 0.36, "absorption_of_a_small_sphere_in_water_um2_per_um3": {"400 to 700 nm": 8.4, "700 to 1350 nm": 2.1}, "mean_interband_ε2_from_800_to_2500_nm": 0.48}, "structure": {"origin_choice": 2, "cell": {"a": 3.903, "c": 8.559}, "sites": [["Hg", "2c", 0.25, 0.25, 0.3905], ["In", "2c", 0.25, 0.25, 0.8312], ["F", "2a", 0.75, 0.25, 0]], "relaxed_in": "r²SCAN", "starting_structure": "a calculated one from the Alexandria database"}, "ground_state": {"method": "r²SCAN", "program": "dft", "energy_above_hull_meV_per_atom": 26, "magnetic_order": "none"}, "notes_on_the_results": {"notes": ["The free electrons' plasma energy is 3.16 eV (3.7 across c and 1.6 along c). The plasmon is given for light polarised across c, where the crystal conducts best. With the transitions between bands, the lowest plasmon lies at 0.96 eV, where that polarisation's ε₁ rises through zero and ε₂, with the free electrons' part, is 1.5. By axis, the lowest plasmons are: 0.96 eV across c and 7.19 eV (a zero at 0.49 eV is too damped) along c.", "Up to 8 eV, the mean ε₂ of the transitions between bands has a local peak of 19 at 2.5 eV. For light polarised across c, the ε₂ of the transitions between bands first reaches 1 at 1.57 eV. It stays under 1 from the plasmon up to 1.57 eV, which is a clear window of 0.62 eV.", "At 633 nm, by axis, ε is 16 + 22i across c and 11 + 3.9i along c. Depending on the polarisation, it reflects 50% across c and 30% along c, a contrast of 21 points by the unrounded values.", "Between 0.5 and 5 eV, a small sphere of it in water absorbs with its most prominent peak at 4.86 eV, where its cross-section for each volume is 177 μm² per μm³ and ε is −2.8 + 2.3i for the polarisation that absorbs most. The sphere's plasmon needs ε₁ near −3.5 and a small ε₂.", "From 0.54 eV to 0.90 eV the crystal is hyperbolic: ε₁ is negative for one polarisation and positive for another, and in both larger in size than ε₂. The loss matters least at 0.63 eV, where ε is −20 + 5.3i across c and 4.2 + 1.0i along c. Its lower end is set by the positive ε₁, and just beyond it ε is 1.5 + 1.7i along c. Its upper end is set by the negative ε₁, and just beyond it ε is −1.8 + 1.8i across c."]}, "run_times": {"this_property": ["r²SCAN single point with independent-particle optics (6 atoms, 486 k-points, 80 bands, k·p interpolation between the k-points): 34 s on 4 vCPUs (AMD EPYC)."]}}